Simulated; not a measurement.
{"formula": "Ba3SrAg4", "space_group": "Pmm2", "property": "relaxed structure and formation energy", "method": {"name": "r²SCAN", "program": "dft", "known_error": "On alloys and other crystals with few anions or none in our tests, it missed measured formation enthalpies by 0.05 eV per atom and volumes by 1.5% on average. Its competing phases and elements may have used any of our builds. Put on one zero, their energies agreed within 0.13 meV per atom in nine of ten, but about one magnetic run in fifty ended in another state."}, "notes": ["A learned potential took the relaxation's first steps, and DFT finished it. No distortion of lower symmetry was looked for, except any that an order of spins or orbitals brings, so the crystal may be unstable against one.", "The hull is built from a list of measured and predicted phases of these elements, in the same method. Most of those were relaxed by a learned potential and then loosely by DFT, which in a few left the potential's cell as it was.", "In our tests the cohesive energies of 22 transition metals missed by 0.4 eV per atom on average, and a compound carries its elements' errors in proportion.", "The states at the Fermi level are averaged over about 0.1 eV.", "A label such as Ba1 counts that element's sites, in the structure's order.", "The formation energy is relative to bcc Ba, fcc Sr (ferromagnetic in r²SCAN, unlike the real metal; the moments lower that metal by about 8 meV per Sr atom) and fcc Ag."], "caution": "Some of these results are doubtful; see the notes after them.", "values": {"formation_energy_eV_per_atom": -0.264, "energy_above_hull_meV_per_atom": 8, "cohesive_energy_eV_per_atom": 2.69, "band_gap_eV": 0.0, "states_at_fermi_level_per_eV_per_atom": 0.72, "unenhanced_sommerfeld_coefficient_mJ_per_K2_per_mol_of_atoms": 1.69, "density_g_per_cm3": 5.47, "volume_Å3_per_atom": 35.31, "magnetic_order": "none", "dimensions_of_bonding": 3, "is_polar": true, "nearest_neighbours_Å": {"Ag–Ag": 2.93, "Sr–Ag": 3.34, "Ba–Ag": 3.44}, "neighbours": {"Ba1": "7 Ag (2 at 3.48, 4 at 3.49 and 1 at 3.51 Å), 2 Ba at 4.29 Å and 4 Sr at 4.32 Å", "Ba2": "7 Ag (2 at 3.48, 4 at 3.49 and 1 at 3.84 Å) and 6 Ba (2 at 4.29 and 4 at 4.44 Å)", "Ba3": "7 Ag (2 at 3.44, 4 at 3.50 and 1 at 3.81 Å), 2 Sr at 4.16 Å and 4 Ba at 4.44 Å", "Sr": "7 Ag (2 at 3.34, 4 at 3.46 and 1 at 3.62 Å) and 6 Ba (2 at 4.16 and 4 at 4.32 Å)", "Ag1": "2 Ag at 2.93 Å (114° apart), 3 Ba (2 at 3.44 and 1 at 3.51 Å) and 4 Sr at 3.46 Å", "Ag2": "2 Ag at 2.93 Å (114° apart), 2 Sr at 3.34 Å and 5 Ba (4 at 3.50 and 1 at 3.84 Å)", "Ag3": "2 Ag at 2.97 Å (111° apart) and 7 Ba (2 at 3.48, 4 at 3.49 and 1 at 3.81 Å)", "Ag4": "2 Ag at 2.97 Å (111° apart), 6 Ba (2 at 3.48 and 4 at 3.49 Å) and 1 Sr at 3.62 Å"}, "lowest_mixture_of_other_formulas": [{"formula": "BaAg", "space_group": "Pnma", "share_of_atoms": 0.75, "formation_energy_eV_per_atom": -0.267, "structure_is_from": "the Materials Project"}, {"formula": "SrAg", "space_group": "Pnma", "share_of_atoms": 0.25, "formation_energy_eV_per_atom": -0.289, "structure_is_from": "the Materials Project"}], "energy_above_that_mixture_meV_per_atom": 8}, "structure": {"cell": {"a": 4.621, "b": 4.9, "c": 12.477}, "sites": [["Ba", "1a", 0, 0, 0], ["Ba", "1b", 0, 0.5, 0.2822], ["Ba", "1c", 0.5, 0, 0.5138], ["Sr", "1d", 0.5, 0.5, 0.7835], ["Ag", "1a", 0, 0, 0.7184], ["Ag", "1b", 0, 0.5, 0.59], ["Ag", "1c", 0.5, 0, 0.2085], ["Ag", "1d", 0.5, 0.5, 0.074]], "relaxed_in": "r²SCAN", "before_relaxation": {"source": "a guess, made by putting other elements into another crystal's structure, and relaxing or resizing it with learned potentials", "space_group": "Pmm2", "cell": {"a": 4.616, "b": 4.892, "c": 12.212}, "sites": [["Ba", "1a", 0, 0, 0], ["Ba", "1b", 0, 0.5, 0.2845], ["Ba", "1c", 0.5, 0, 0.5098], ["Sr", "1d", 0.5, 0.5, 0.7826], ["Ag", "1a", 0, 0, 0.7168], ["Ag", "1b", 0, 0.5, 0.5873], ["Ag", "1c", 0.5, 0, 0.2097], ["Ag", "1d", 0.5, 0.5, 0.0739]]}}, "notes_on_the_results": {"notes": ["Another structure of this formula, one from the Materials Project in space group Pm, lies 4 meV per atom below the crystal, which counts as a tie, and has nearly the same volume.", "The relaxed crystal is itself among the listed phases, one built by analogy with a form of SrCa₃Ag₄.", "No lower state came from starting with parallel or opposed spins."]}, "run_times": {"relaxation_and_ground_state": ["The learned potential PET-MAD, first guess at the structure, which DFT may not use (8 atoms): 14 s on 4 vCPUs (AMD EPYC).", "r²SCAN single point, 9 runs (8 atoms): from 15 s (144 k-points, light settings) to 43 s (120 k-points, spin-polarised, light settings) on 4 vCPUs (AMD EPYC), summing to 5.0 min.", "r²SCAN single point, 2 runs (16 atoms, spin-polarised, light settings): 34 s (60 k-points) and 37 s (72 k-points) on 16 vCPUs (AMD EPYC).", "r²SCAN relaxation, 3 runs (8 atoms, 4 steps): from 12 s (128 k-points) to 21 s (336 k-points) on 16 vCPUs (AMD EPYC), summing to 50 s.", "r²SCAN single point with band energies (8 atoms, 168 k-points, bands at 158 k-points): 17 s on 16 vCPUs (AMD EPYC).", "Together these used 58 vCPU-minutes."]}}